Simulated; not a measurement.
{"formula": "Mo6RuGa", "space_group": "Pm-3", "property": "relaxed structure and formation energy", "method": {"name": "r²SCAN", "program": "dft", "known_error": "On alloys and other crystals with few anions or none in our tests, it missed measured formation enthalpies by 0.05 eV per atom and volumes by 1.5% on average. Its competing phases and elements may have used one too. Put on one zero, their energies agreed within 0.13 meV per atom in nine of ten, but about one magnetic run in fifty ended in another state."}, "notes": ["A learned potential took the relaxation's first steps, and DFT finished it. No distortion of lower symmetry was looked for, except any that an order of spins or orbitals brings, so the crystal may be unstable against one.", "The hull is built from a list of measured and predicted phases of these elements, in the same method. Most of those were relaxed by a learned potential and then loosely by DFT, which in a few left the potential's cell as it was.", "In our tests the cohesive energies of 22 transition metals missed by 0.4 eV per atom on average, and a compound carries its elements' errors in proportion.", "The states at the Fermi level are averaged over about 0.1 eV.", "The formation energy is relative to bcc Mo, hcp Ru and α-Ga.", "Our list of phases has no other structure of this formula, so none was compared.", "The calculation leaves out spin–orbit coupling, which is strong on Ru, and can change or remove the moments, and with them the order and any gap.", "r²SCAN can give a metal moments that are too large, or that the real one lacks, and can choose the wrong order."], "values": {"formation_energy_eV_per_atom": -0.028, "energy_above_hull_meV_per_atom": 80, "cohesive_energy_eV_per_atom": 5.39, "band_gap_eV": 0.0, "states_at_fermi_level_per_eV_per_atom": 1.07, "unenhanced_sommerfeld_coefficient_mJ_per_K2_per_mol_of_atoms": 2.52, "density_g_per_cm3": 10.2, "volume_Å3_per_atom": 15.19, "magnetic_order": "ferromagnetic", "kind_of_order_is_decided_in_this_method": true, "net_moment_μB_per_formula_unit": 1.12, "dimensions_of_bonding": 3, "is_polar": false, "nearest_neighbours_Å": {"Mo–Mo": 2.46, "Mo–Ga": 2.77, "Mo–Ru": 2.77}, "neighbours": {"Mo": "10 Mo (1 at 2.46, 1 at 2.49 and 8 at 3.03 Å), 2 Ga at 2.77 Å and 2 Ru at 2.77 Å", "Ru": "12 Mo at 2.77 Å [icosahedron]", "Ga": "12 Mo at 2.77 Å [icosahedron]"}, "lowest_mixture_of_other_formulas": [{"formula": "Mo", "share_of_atoms": 0.625}, {"formula": "MoRu4Ga3", "space_group": "I4/mmm", "share_of_atoms": 0.25, "formation_energy_eV_per_atom": -0.337, "structure_is_from": "Alexandria"}, {"formula": "Mo3Ga", "space_group": "Pm-3n", "share_of_atoms": 0.125, "formation_energy_eV_per_atom": -0.187, "structure_is_from": "the Materials Project"}], "energy_above_that_mixture_meV_per_atom": 80}, "structure": {"cell": {"a": 4.954}, "sites": [["Mo", "6f", 0.2514, 0, 0.5], ["Ru", "1a", 0, 0, 0], ["Ga", "1b", 0.5, 0.5, 0.5]], "relaxed_in": "r²SCAN", "before_relaxation": {"source": "a calculated one, made by putting other elements into a structure from the Materials Project or the Crystallography Open Database and relaxing it with the learned potential PET-OMat", "space_group": "Pm-3", "cell": {"a": 4.967}, "sites": [["Mo", "6f", 0.2515, 0, 0.5], ["Ru", "1a", 0, 0, 0], ["Ga", "1b", 0.5, 0.5, 0.5]]}}, "run_times": {"relaxation_and_ground_state": ["The learned potential PET-MAD, first guess at the structure, which DFT may not use (8 atoms): 12 s on 4 vCPUs (AMD EPYC).", "r²SCAN single point, 6 runs (8 atoms): from 5 s (5×5×5 k-mesh, spin-polarised) to 20 s (686 k-points, spin-polarised) on 4 vCPUs, summing to 49 s.", "r²SCAN relaxation (8 atoms, 432 k-points, spin-polarised, 5 steps): 38 s on 4 vCPUs (Intel Xeon Platinum 8488C).", "r²SCAN single point, 3 runs (16 atoms, spin-polarised, light settings): from 28 s (5×5×5 k-mesh) to 2.1 min (128 k-points) on 4 vCPUs, summing to 3.5 min.", "r²SCAN single point (32 atoms, 64 k-points, spin-polarised, light settings): 57 s on 16 vCPUs (AMD EPYC).", "r²SCAN single point with band energies (8 atoms, 686 k-points, bands at 139 k-points, spin-polarised): 36 s on 4 vCPUs (Intel Xeon).", "Together these used 38 vCPU-minutes."]}}